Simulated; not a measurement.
{"formula": "SrBi2Nb2O9", "space_group": "Cmc2_1", "property": "point defect", "of": {"defect": "Nb vacancy"}, "method": {"name": "r²SCAN supercell at one k-point, searched from several starting structures in PBEsol, relaxed in VASP, given its energies by single points in our DFT code, corrected for its size, and set against HSE06's band edges", "program": "VASP 6.6.1 for the supercells' structures, with our DFT code for their energies, our DFT code for the band edges and the permittivity, and pydefect 0.10.1 for the correction", "known_error": "This sort of defect wasn't checked systematically, but donors' levels deeper than 0.1 eV were 0.4 eV from measured ones on average, and anion vacancies' 0.6 eV; formation energies were 0.5 eV off for Schottky and Frenkel pairs, nearly all in halides, and a like calculation of neutral oxygen vacancies was 0.8 eV off. All those tests but the oxygen vacancies' had VASP's energies for the supercells, and not our DFT code's. The cells weren't relaxed again in our DFT code, which would usually change the energies only slightly. A capture's relaxation and emission peak are more sensitive to that."}, "notes": ["Charges from +1 to −5 were calculated, in a supercell of 112 atoms whose images lie 11.2 Å apart. There, at one mean-value k-point, away from Γ, VASP relaxed 59 defect structures with PBEsol, and then, with r²SCAN, the best at each charge that the defect held. A relaxation stops, often at its first step in the second functional, once it is predicted to gain under 4 meV more in the first or 8 meV in the second, and that gain is counted. One that runs out of steps may have up to 50 meV left. The size correction (after Kumagai and Oba) uses a static permittivity of 49 to 185 by axis."], "caution": "Some of these results are doubtful; see the notes after them.", "structure": {"cell": {"a": 24.981, "b": 5.573, "c": 5.591}, "sites": [["Sr", "4a", 0, 0.25, 0], ["Bi", "8b", 0.1998, 0.2188, 0.078], ["Nb", "8b", 0.0835, 0.2504, 0.4966], ["O", "4a", 0, 0.297, 0.4636], ["O", "8b", 0.0675, 0.0188, 0.7378], ["O", "8b", 0.0847, 0.4754, 0.1987], ["O", "8b", 0.1567, 0.1833, 0.4613], ["O", "8b", 0.2501, 0.479, 0.2829]], "relaxed_in": "r²SCAN", "starting_structure": "a calculated one from the Materials Project"}, "values": {"host_band_gap_eV": 3.64, "stable_charges": null, "transition_levels": [{"charges": "+1/0", "above_valence_band_eV": 0.77, "below_conduction_band_eV": 2.87}, {"charges": "0/-1", "above_valence_band_eV": 1.35, "below_conduction_band_eV": 2.29}, {"charges": "-1/-2", "above_valence_band_eV": null, "below_conduction_band_eV": null}, {"charges": "-2/-3", "above_valence_band_eV": null, "below_conduction_band_eV": null}, {"charges": "-3/-5", "above_valence_band_eV": null, "below_conduction_band_eV": null}], "formation_energy_with_fermi_level_at_valence_band_top_eV": {"+1": 4.6, "0": 5.37, "-1": 6.71, "-2": 8.5, "-3": null, "-4": 12.59, "-5": 13.89}, "formation_energy_with_fermi_level_in_mid_gap_eV": null, "growth_for_these_energies": {"favours_the_defect": "most", "chemical_potentials_from_elements_at_0_K_eV": {"Nb": -8.15}, "in_equilibrium_with": ["O₂ gas at 1000 K and 1 bar", "solid Bi₂O₃ from the Materials Project", "solid Sr₅Nb₄O₁₅ from the Materials Project"]}, "opposite_growth": {"chemical_potentials_from_elements_at_0_K_eV": {"Nb": -4.81}, "in_equilibrium_with": ["elemental Bi", "solid BiNbO₄ from the Materials Project", "solid SrNb₂O₆ from the Materials Project"], "adds_to_formation_energy_eV": 3.34}, "unpaired_electrons": {"+1": null, "0": 1, "-1": 2, "-2": 1, "-3": null, "-5": 0}, "capture_of_a_carrier": {"charge_before": -1, "captures": "electron", "zero_phonon_line_eV": 1.85, "relaxation_energy_eV": null, "mean_phonon_energy_meV": null, "huang_rhys_factor": null, "classical_barrier_to_nonradiative_capture_eV": null, "emission_peak_if_radiative_eV": null, "emission_width_at_300_K_eV": null}}, "ground_state": {"method": "r²SCAN", "program": "our DFT code", "energy_above_hull_meV_per_atom": 0, "magnetic_order": "none"}, "notes_on_the_results": {"notes": ["Aligned by the mean electrostatic potential, HSE06's valence-band top lies 0.58 eV below r²SCAN's, and its conduction-band bottom 0.26 eV above r²SCAN's, whose gap is 2.80 eV with the supercell's settings. These values leave out spin–orbit coupling, which widens the ground state's gap by 0.02 eV. Unless it is said below, a deep level stays put while those edges move, so its depth changes by that edge's shift.", "The formation energies and levels are from single points in our DFT code with r²SCAN, at the same k-point, on the structures that VASP relaxed: the perfect cell's and the defect's at charges of +1, 0, −1, −2, −3, −4 and −5. The elements' energies are our DFT code's too, as the chemical potentials are. The structures, the spins, the orbitals that decide which states count and the relaxation that follows a capture are VASP's. So are r²SCAN's own gap and band edges above.", "At a charge of −5, its 6 nearest O (at first 1.88 to 2.12 Å away) move about 0.2 Å outwards. At a charge of −2, with one unpaired electron and 90% of the atoms' spin on two O, one O atom nearby moves 1.8 Å, and then has 1 O at 1.34 Å. At a charge of −1, with two unpaired electrons and 91% of the atoms' spin on two O, one O atom nearby moves 1.4 Å, and then has 1 O at 1.22 Å. At a charge of 0, with one unpaired electron and 91% of the atoms' spin on three O, one O atom nearby moves 1.7 Å, and then has 2 O at 1.33 to 1.39 Å. At a charge of +1, one O atom nearby moves 1.9 Å, into the empty site, and then has 2 O at 1.40 to 1.51 Å, while one other O atom moves 1.2 Å, and 4 atoms have between them formed 3 O–O bonds of 1.40 to 1.51 Å.", "At a charge of −1 the defect can capture an electron from the conduction-band bottom, which frees 1.85 eV. The energy that the atoms then give to phonons is uncertain, since before they move the captured carrier may lie partly in a band, so it isn't given, and nor is what follows from it. Any error in HSE06's gap passes into these energies.", "At a charge of −3 or above, the vacancy's holes can bond the anions around it in many ways. So further starting structures brought those anions together, or moved one towards the empty site. The most promising new structures, if any, were also relaxed in r²SCAN, and count where it finds them clearly lower. A still lower one isn't ruled out. At a charge of −5 the correction for the cell's size is 1.0 eV. It takes the charge as a point, and hasn't been tested here at so high a charge, so what rests on that state is less sure than usual.", "The closed shell at a charge of −3 came out unstable beside a stable open one, from whose structure it wasn't started. So a lower form or spin of it may have been missed, and its energy and levels aren't settled. That charge may be the lowest in mid-gap, so the energy there isn't settled. With the Fermi level at the valence-band top, Bi on Nb's site and a distant vacancy of Bi together cost 2.0 eV less by VASP, so there this vacancy may turn into such a pair.", "O₂ is taken as no richer than at 1000 K and 1 bar, and all else is at 0 K. With the Fermi level near enough to the conduction-band bottom its energy is below zero, so it would form until it had pushed the Fermi level back.", "Its structure at a charge of −3 isn't described here, and may differ by bonds that are broken or made. Each charge's spin was chosen at a k-point that splits degenerate levels, and in PBEsol unless another came close there, so a higher one may be the true one. Only the nearest neighbours are listed, so longer bonds may be left out. In such a compound of Bi and Nb, HSE06's gap may be too wide as well as too narrow, and the levels' depths err with it. The edges' error also passes into the formation energies of charged states, and of those with a shallow or localised carrier.", "Separate calculations, on this crystal or similar ones, suggest that, at a charge of +1, −3 or −4, the vacancy may have a lower structure than this search found. So the values that this is estimated to change most aren't given, and others may be off by some tenths of an eV. The other values and notes are for the structures that were found, which may persist behind a barrier that wasn't calculated.", "The remaining notes are on the crystal's structure and ground state.", "Without spin–orbit coupling, a wide gap in r²SCAN of an oxide of Bi is typically within about 10% of the measured edge of absorption."]}, "run_times": {"this_property": ["Our DFT code, r²SCAN single point (28 atoms, 36 k-points): 16 s on 4 vCPUs (Intel Xeon 6975P-C).", "Our DFT code, HSE06 single point (28 atoms, 36 k-points): 2.2 min on 16 vCPUs (AMD EPYC).", "Our DFT code, HSE06 single point with band energies (28 atoms, 36 k-points, bands at 1 k-point): 3.3 min on 16 vCPUs (AMD EPYC).", "Our DFT code, r²SCAN single point with band energies (28 atoms, 72 k-points, bands at 4 k-points): 15 s on 16 vCPUs (AMD EPYC).", "Our DFT code, r²SCAN DFPT Γ-point phonons, permittivity and Born charges with their ground state (28 atoms, 48 k-points, further k-points of its own for the field's response): 3.0 min on 16 vCPUs (AMD EPYC).", "pydefect, finite-size charge corrections, 68 runs: 2 to 4 s each on 4 vCPUs (AMD EPYC), summing to 3.2 min.", "Our DFT code, r²SCAN single point, 8 runs (1 k-point): from 46 s (112 atoms) to 5.5 min (111 atoms, spin-polarised) on 4 vCPUs (Intel Xeon), summing to 18 min.", "Its runs, timed or not, include those on the perfect crystal, and any on an element, but not those behind its hull of competing phases."]}}